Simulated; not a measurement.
{"formula": "SrAsO3", "space_group": "P1", "property": "large polarons", "method": {"name": "r²SCAN, by Fröhlich's model and Feynman's solution of it, from the band masses, the Born charges and the vibrations at Γ", "program": "dft", "known_error": "In our tests on six simple semiconductors and halides, the electrons' coupling lay within 20% of the value that follows from measurements in five (listed by Devreese, arXiv:cond-mat/0004497) and was half of it in CuCl (whose measured phonon we took from memory), and holes, edges of d or f bands and compounds of Pb, Bi or Po weren't tested."}, "notes": ["Spin–orbit coupling is left out. Where an edge is made of the levels of As, other than s levels, it can change that carrier's mass severalfold, and the other values change with the mass.", "Masses are in electron masses, at the polar phonons' energy from each band edge, and α is the Fröhlich coupling. The model leaves out short-range forces, which can trap a carrier whatever its α.", "Here k is in the reciprocal vectors of the cell that is given.", "The remaining notes are on the crystal's structure and ground state.", "The gap in r²SCAN is typically 20 to 30% too narrow, by our tests."], "caution": "The crystal's structure or ground state is in some doubt; see the notes after the results.", "values": {"electron_frohlich_coupling": 4.13, "electron_polaron_binding_meV": 194, "electron_polaron_mass_m_e": 3.0, "hole_frohlich_coupling": 9.64, "hole_polaron_binding_meV": null, "hole_polaron_mass_m_e": null, "mean_longitudinal_polar_phonon_meV": 44}, "structure": {"cell": {"a": 4.743, "b": 5.634, "c": 6.887, "alpha": 106.59, "beta": 106.83, "gamma": 90.72}, "sites": [["Sr", "1a", 0, 0, 0], ["Sr", "1a", -0.1664, 0.3217, 0.5429], ["As", "1a", 0.3063, 0.8351, 0.5281], ["As", "1a", 0.469, 0.4865, 0.0975], ["O", "1a", 0.0909, 0.9819, 0.369], ["O", "1a", 0.142, 0.7362, 0.6798], ["O", "1a", 0.107, 0.4039, 0.9397], ["O", "1a", 0.3961, 0.5596, 0.3771], ["O", "1a", 0.6155, 0.0241, 0.6734], ["O", "1a", 0.5835, 0.2078, 0.1355]], "relaxed_in": "r²SCAN", "starting_structure": "a calculated one from the Open Quantum Materials Database"}, "ground_state": {"method": "r²SCAN", "program": "dft", "energy_above_hull_meV_per_atom": 68, "magnetic_order": "none"}, "notes_on_the_results": {"notes": ["ε∞ is 2.99 and ε₀ is 8.42, and 1/ε∞ − 1/ε₀, as a mean over directions, is 0.214. The longitudinal polar modes that screen most lie between 19 and 110 meV. One mean stands for them only roughly.", "Electrons, at the zone-boundary point k = (0, 0, 0.5): the conductivity mass is 1.1, and α uses ⟨√m⟩² = 1.1. Summed over the polar modes, α is 4.13, and with a mean phonon of 44 meV the length √(ħ/2mω) is 8.9 Å. The polaron is bound by 194 meV, and its mass is 3.0.", "Holes, at a point near k = (0.3, 0.41, −0.33): the conductivity mass is 5.6, and α uses ⟨√m⟩² = 5.9. Summed over the polar modes, α is 9.64, and with a mean phonon of 45 meV the length √(ħ/2mω) is 3.8 Å. The polaron is bound by 569 meV, and its mass is 930. With the band's anisotropy, the coupling adds to the polaron's mass, to first order, as α = 13.13 would in a round band. By direction and band, the masses run from about 2.1 to 32 or more, so one mass stands for them only roughly. The polaron's binding and mass count as no value, since so strongly coupled a carrier may well trap itself and hop, which a large polaron's model doesn't describe. Many carriers would lie further from the edge than the band was followed, so the conductivity mass and the polaron's mass are rough.", "Each band within 0.12 eV of an edge is calculated out to 0.4 Å⁻¹ from it, and interpolated smoothly between the calculated directions. The conductivity mass is from the carriers' mean squared speed in those bands, by Boltzmann's weights. Their kT is set to two fifths of the phonons' energy, so that a parabolic band's current would be carried at that energy.", "For the coupling and the range of masses, a band is taken as a parabola in each direction, which understates α and the polaron's mass where it flattens further out. Where it doesn't reach the phonons' energy, the parabola is fitted where it comes nearest to that, and is rough. In the coupling, a split-off band counts by its Boltzmann factor at 300 K, or is left out if it's over 0.04 eV away and flat in some direction. A polaron's mass is the conductivity mass times the factor that Feynman's whole solution gives for the ellipsoid that best fits its band.", "The remaining notes are on the crystal's structure and ground state.", "The crystal's relaxation moved far from the starting structure."]}, "run_times": {"this_property": ["r²SCAN DFPT Γ-point phonons, permittivity and Born charges with their ground state (10 atoms, 60 k-points, further k-points of its own for the field's response): 42 s on 16 vCPUs (Intel Xeon).", "r²SCAN single point with band energies, 2 runs (10 atoms, 60 k-points): 15 s (bands at 189 k-points) and 22 s (bands at 393 k-points) on 16 vCPUs (Intel Xeon).", "r²SCAN single point with band energies (10 atoms, 60 k-points, bands at 1 k-point): 14 s on 4 vCPUs (Intel Xeon).", "Together these used 22 vCPU-minutes."]}}